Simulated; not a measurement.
{"formula": "Ba2PdSi3", "space_group": "Fmmm", "property": "relaxed structure and formation energy", "method": {"name": "r²SCAN", "program": "dft", "known_error": "On alloys and other crystals with few anions or none in our tests, it missed measured formation enthalpies by 0.05 eV per atom and volumes by 1.5% on average. Its competing phases and elements may have used one too. Put on one zero, their energies agreed within 0.13 meV per atom in nine of ten, but about one magnetic run in fifty ended in another state."}, "notes": ["A learned potential took the relaxation's first steps, and DFT finished it. No distortion of lower symmetry was looked for, except any that an order of spins or orbitals brings, so the crystal may be unstable against one.", "The hull is built from a list of measured and predicted phases of these elements, in the same method. Most of those were relaxed by a learned potential and then loosely by DFT, which in a few left the potential's cell as it was.", "In our tests the cohesive energies of 22 transition metals missed by 0.4 eV per atom on average, and a compound carries its elements' errors in proportion.", "The states at the Fermi level are averaged over about 0.1 eV.", "A label such as Ba1 counts that element's sites, in the structure's order.", "Our list of phases has no other structure of this formula, so none was compared."], "structure": {"cell": {"a": 8.462, "b": 9.975, "c": 14.617}, "sites": [["Ba", "8f", 0.25, 0.25, 0.25], ["Ba", "8h", 0, 0.2465, 0], ["Pd", "8i", 0, 0, 0.1669], ["Si", "8i", 0, 0, 0.3352], ["Si", "16n", 0.2466, 0, 0.4176]], "relaxed_in": "r²SCAN", "before_relaxation": {"source": "a calculated one from the Open Quantum Materials Database", "space_group": "Fmmm", "cell": {"a": 8.482, "b": 9.976, "c": 14.686}, "sites": [["Ba", "8f", 0.25, 0.25, 0.25], ["Ba", "8h", 0, 0.2474, 0], ["Pd", "8i", 0, 0, 0.167], ["Si", "8i", 0, 0, 0.3353], ["Si", "16n", 0.2467, 0, 0.4179]]}}, "values": {"formation_energy_eV_per_atom": -0.648, "energy_above_hull_meV_per_atom": 0, "cohesive_energy_eV_per_atom": 4.34, "band_gap_eV": 0.0, "states_at_fermi_level_per_eV_per_atom": 0.58, "unenhanced_sommerfeld_coefficient_mJ_per_K2_per_mol_of_atoms": 1.38, "density_g_per_cm3": 5.01, "volume_Å3_per_atom": 25.7, "magnetic_order": "none", "dimensions_of_bonding": 3, "is_polar": false, "nearest_neighbours_Å": {"Si–Si": 2.41, "Pd–Si": 2.46, "Ba–Pd": 3.46}, "neighbours": {"Ba1": "4 Pd at 3.49 Å, 8 Si at 3.50 Å and 6 Ba (4 at 4.22 and 2 at 4.23 Å)", "Ba2": "2 Pd at 3.46 Å, 10 Si (4 at 3.48 and 6 at 3.49 Å) and 6 Ba (4 at 4.22 and 2 at 4.23 Å)", "Pd": "3 Si (1 at 2.46 and 2 at 2.47 Å) and 6 Ba (2 at 3.46 and 4 at 3.49 Å)", "Si1": "2 Si at 2.41 Å, 1 Pd at 2.46 Å and 6 Ba (2 at 3.49 and 4 at 3.50 Å)", "Si2": "2 Si at 2.41 Å, 1 Pd at 2.47 Å and 6 Ba (2 at 3.48, 2 at 3.49 and 2 at 3.50 Å)"}, "lowest_mixture_of_other_formulas": [{"formula": "BaSi2", "space_group": "Pnma", "share_of_atoms": 0.5, "formation_energy_eV_per_atom": -0.456, "structure_is_from": "the Materials Project"}, {"formula": "BaPdSi", "space_group": "P2_13", "share_of_atoms": 0.5, "formation_energy_eV_per_atom": -0.803, "structure_is_from": "the Materials Project"}], "energy_above_that_mixture_meV_per_atom": -18}, "notes_on_the_results": {"notes": ["The formation energy is relative to bcc Ba, fcc Pd (ferromagnetic in r²SCAN, unlike the real metal; the moments lower it by about 10 meV per atom) and diamond Si.", "The relaxed crystal is itself among the listed phases, one from OQMD.", "No moments survive from a start with parallel spins."]}, "run_times": {"relaxation_and_ground_state": ["The learned potential PET-MAD, first guess at the structure, which DFT may not use (12 atoms): 10 s on 4 vCPUs (Intel Xeon).", "r²SCAN single point, 3 runs (12 atoms): from 13 s (128 k-points, light settings) to 34 s (128 k-points, spin-polarised, light settings) on 4 vCPUs (AMD EPYC), summing to 64 s.", "r²SCAN single point (12 atoms, 288 k-points): 10 s on 16 vCPUs (AMD EPYC).", "r²SCAN relaxation (12 atoms, 147 k-points, 4 steps): 7 s on 16 vCPUs (AMD EPYC).", "r²SCAN single point with band energies (12 atoms, 144 k-points, bands at 137 k-points): 16 s on 16 vCPUs (AMD EPYC).", "Together these used 14 vCPU-minutes."]}}